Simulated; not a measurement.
{"subject": "A step of wet etching: the Y–O bond of Y(OH)₂(H₂O)–OY(OH)₂(H₂O), attacked in water by HF with H₃O⁺, with 3 further water molecules", "context": "The cluster is a free molecule that stands for one site of Y₂O₃, with no lattice to hold it. A metal starts with at most four neighbours here, fewer than it has in many solids, and so may react far more easily than its film. Its levels include its uptake of water, which is taken to be fast, so they aren't like for like with a nonmetal's. It can take up only the case's own few waters, which it shares with any second metal, so it may still have too few. The etchant is met in acidified HF. Clusters and etchants are crossed systematically, so this needn't be a workable etch, and one step's rate isn't a film's etch rate.", "cluster_smiles": "[OH][Y]([OH])(<-[OH2])[O:2][Y:1]([OH])([OH])<-[OH2]", "etchant_smiles": "[FH:3].[OH3+]", "numbered_atoms": "1 is the centre, 2 leaves it, and 3 or an atom like it attacks. Protons on N, O, S and halogens are free to move, so the names are of the starting forms.", "total_charge": 1, "method": {"search": "A learned potential (OrbMol-v2), with a correction for the solvent that we fitted to DFT, searched at random for the complexes, intermediates and saddles, with protons passing directly or by way of the other molecules. It kept only paths on which the named etchant breaks the named bond, though a water may bind the centre too, and which leave the cluster's other bonds whole. So an attack by another of the molecules, on another bond or on a capping group may be faster. It also left out structures with a further bridge to a metal, which can be much lower. Most of that search ran on a quicker network that we taught to copy the potential, which then refined the lowest. A second search tried more of the waters on each metal, and other ways of sharing them and their protons, at the minima and saddles of the likelier paths, and a third did so again at those that then seemed to decide the barrier. DFT converged those that seemed clearly lower, and ωB97M-V chose among them. B3LYP-D4 binds each of a metal's ligands about 10 kJ/mol more weakly than ωB97M-V. That, and its liking for H₃O⁺, were then allowed for in choosing those forms, the paths and the side wells. All structures are closed shells, so no path by way of radicals, or of the solid's own electrons and holes, was searched.", "structures_and_vibrations": "B3LYP-D4 in PySCF, in a C-PCM continuum of water with SMD's radii (but at least 2 Å for metals), then converged the lowest candidates, followed each saddle downhill to both its ends by relaxations in short steps, and gave the vibrations, by differences of its forces. Its basis is def2-SVP on H to F, and def2-TZVP on heavier atoms without the main groups' f functions, with diffuse functions on N, chalcogens and halogens. Every structure, vibration and energy here is from DFT or beyond. ", "energies": "Final energies are single points by PySCF, in the def2-TZVPD basis with density fitting, in SMD's continuum of water at 25 °C, with SMD18's radii for Br and I and at least 2 Å for each metal. Elements past Kr have def2's scalar-relativistic core potentials, and there is no other relativity, no spin–orbit coupling and no counterpoise correction. The second continuum is C-PCM, with 1.2 times the van der Waals radii (1.32 Å for H, and at least 2.4 Å for metals) and no surface tensions. The values in a vacuum are on the same structures. There most ions with two or more negative charges don't bind their last electrons, which only the basis holds in. CCSD(T) is a composite estimate of its basis limit in a vacuum, with ωB97M-V's solvation energy added: Hartree–Fock in quadruple zeta, MP2's correlation extrapolated from triple and quadruple zeta (both by PySCF), and Psi4's DLPNO-CCSD(T) less its local MP2 in triple zeta, with its normal cut-offs, but for a tight one on pairs and looser ones on triples. The bases are jun-cc-pV(n+d)Z for H, B to F and Al to Cl, cc-pwCVnZ for the d block, and aug-cc-pwCVnZ less its highest diffuse shell for the heavier p block, with core potentials from Cu on. The d block's outer cores and the heavier p block's d shells are correlated, and other cores are frozen. On 14 small reactions of ours, the local approximation was 0.014 eV (0.6% of their mean size) from canonical CCSD(T) on average, and at most 0.04 eV (3%), and bound every complex a little too weakly.", "charges_and_bond_orders": "Charges, Wiberg's bond orders (both in intrinsic atomic orbitals) and frontier levels are ωB97M-V's in SMD. Atoms are numbered by their lines in that point's own structure, and angles are in degrees.", "free_energies": "A free energy adds to each method's energy the zero-point and thermal terms of a rigid rotor and harmonic oscillator, with Grimme's free-rotor entropy for soft modes, at 1 mol/L. Each state is the lowest arrangement that was found for it, with no symmetry number or entropy of conformers, so values are for one bond. Changes of conformer and of hydrogen bonds, the moves of protons away from an intermediate's centre or within the reactants' and products' complexes, and a metal's uptake of water are all taken to be fast.", "barriers_and_rates": "The barrier is the largest rise in free energy along the path, from the separate reactants, their complex, or any intermediate that is reached before that rise's top. B3LYP-D4, with estimated thermal terms, judges which minima off the path are so reached. But where such a minimum seemed deep enough to raise the barrier, and its way in lay within about 30 kJ/mol of that top, ωB97M-V at 25 °C settles it for all methods. Every method's barrier is along the path that is lowest by ωB97M-V, which needn't be its own lowest. Rates are Eyring's, with no tunnelling or recrossing. The continuum is that of pure water at 25 °C at every temperature, which is a rough stand-in for a hot or concentrated bath, and its own entropy is counted in the energy. Bringing molecules together costs a gas's entropy here, so a barrier from the separate reactants probably grows too fast with temperature, by roughly 15 kJ/mol in 100 K, and these rates give no reliable activation energy."}, "known_errors": "These calculations missed their check against measurements, in every method. On 31 measured rates of molecules in water, ωB97M-V's barriers are 13 kJ/mol (17%) off on average, which is over a hundredfold in rate. It orders 49 of 53 clearly different pairs of molecules' rates rightly, but its differences are about as far off as the measured ones are large. Against 19 etch rates of Si, Ge and their compounds, each taken as one site's barrier, it's 27 kJ/mol (30%) off, and orders only 16 of 21 clear pairs rightly, so it doesn't predict selectivities. Its 22 activation energies are 30 kJ/mol (51%) too low on average. No molecule tested an oxidation, fluoride's attack on Si, or any bond of Si or Ge but Si–O, and nothing tested HfO₂, ZrO₂, a low-k film or any III–V compound but AlN. For metals, ωB97M-V's barriers are 15 kJ/mol (29%) too low on average for eight exchanges on dissolved Al and Ga. Against nine etch rates of metals' oxides they are 44 (54%) too low, and order only 8 of 14 clear pairs rightly. In our own tests, three new searches in place of the one, with an earlier and less thorough way of following them up, moved 102 barriers by 4 kJ/mol (6%) on average, 13 of them by over 10, and by at most 26. Converging and vibrating the structures again in a triple-zeta basis on every atom moved 21 smaller cases' barriers by 1.2 kJ/mol (1.4%) on average, and by at most 4. The forces leave out the grid's response. Adding it, on a finer grid, moved 34 structures' free energies by 0.3 kJ/mol on average (0.4% of a typical barrier), and by at most 3.", "separate_reactants": {"about": "The zero of every level is the cluster alone at 1 mol/L, and the etchant together with its waters at 1 mol/L, each in the continuum. That leaves out the coming together of HF and H₃O⁺ from a dilute bath, whose free energy is +21 kJ/mol by ωB97M-V at 1 mol/L, from three waters round each. The cluster's form has OH(Y) and OH(Y)(Y) in place of the named form's O(Y)(Y) and OH₂(Y), since none was found that is clearly lower by ωB97M-V. Its metal has taken up no more water there, so the other levels include any that it then binds.", "cluster": {"centre": "Y6", "centre's_charge": 1.62, "centre's_neighbours": [{"atoms": "Y6–O5", "group": "OH(Y), which leaves", "length_ang": 2.226, "bond_order": 0.5, "charge": -0.84, "hydrogen_bonds_accepted": 0}, {"atoms": "Y6–O7", "group": "OH", "length_ang": 2.124, "bond_order": 0.77, "charge": -0.94, "hydrogen_bonds_accepted": 0, "angle_from_the_leaving_atom": 111}, {"atoms": "Y6–O8", "group": "OH₂", "length_ang": 2.311, "bond_order": 0.38, "charge": -0.75, "hydrogen_bonds_accepted": 0, "angle_from_the_leaving_atom": 98}, {"atoms": "Y6–O9", "group": "OH", "length_ang": 2.131, "bond_order": 0.74, "charge": -0.95, "hydrogen_bonds_accepted": 0, "angle_from_the_leaving_atom": 109}], "highest_filled_eV": -10.393, "lowest_empty_eV": 0.466, "imaginary_modes_counted_as_real_per_cm": ["24i"]}, "etchant_with_its_waters": {"molecules": "HF + H₃O⁺ + 3 H₂O", "highest_filled_eV": -12.274, "imaginary_modes_counted_as_real_per_cm": ["30i"]}}, "mechanism": "binding first: the metal takes a new group, beside its waters or in place of one, and the bond breaks afterwards", "lowest_path_found": [{"point": "the reactants' complex", "molecules": "Y₂H₁₈O₁₁²⁺ + F⁻", "free_energy_at_25_C_kJ_per_mol": {"ωB97M-V": -196.8, "PBE0-D3(BJ)": -163.1, "r²SCAN-D4": -179.7, "LC-ωPBE-D3(BJ)": -184.3, "ωB97M-V in C-PCM": -250.3}, "energy_without_thermal_terms_by_ωB97M-V_kJ_per_mol": -284.0, "centre": "Y6", "centre's_charge": 1.45, "centre's_neighbours": [{"atoms": "Y6–O5", "group": "OH(Y), which leaves", "length_ang": 2.247, "bond_order": 0.48, "charge": -0.81, "hydrogen_bonds_accepted": 0}, {"atoms": "Y6–O7", "group": "OH₂", "length_ang": 2.373, "bond_order": 0.33, "charge": -0.73, "hydrogen_bonds_accepted": 0, "angle_from_the_leaving_atom": 82}, {"atoms": "Y6–O8", "group": "OH", "length_ang": 2.099, "bond_order": 0.87, "charge": -0.88, "hydrogen_bonds_accepted": 0, "angle_from_the_leaving_atom": 102}, {"atoms": "Y6–O9", "group": "OH₂", "length_ang": 2.423, "bond_order": 0.28, "charge": -0.76, "hydrogen_bonds_accepted": 0, "angle_from_the_leaving_atom": 90}, {"atoms": "Y6–O12", "group": "OH₂", "length_ang": 2.403, "bond_order": 0.31, "charge": -0.69, "hydrogen_bonds_accepted": 0, "angle_from_the_leaving_atom": 168}, {"atoms": "Y6–O14", "group": "OH₂", "length_ang": 2.37, "bond_order": 0.34, "charge": -0.73, "hydrogen_bonds_accepted": 0, "angle_from_the_leaving_atom": 88}]}, {"point": "saddle 1", "what": "Between the two ends of its descents, Y6–F10 forms.", "unstable_mode_per_cm": "95i", "that_mode_mostly_changes": ["Y6–F10"], "free_energy_at_25_C_kJ_per_mol": {"ωB97M-V": -183.8, "PBE0-D3(BJ)": -146.2, "r²SCAN-D4": -166.0, "LC-ωPBE-D3(BJ)": -168.6, "ωB97M-V in C-PCM": -239.1}, "energy_without_thermal_terms_by_ωB97M-V_kJ_per_mol": -271.0, "centre": "Y6", "centre's_charge": 1.45, "centre's_neighbours": [{"atoms": "Y6–O5", "group": "OH(Y), which leaves", "length_ang": 2.241, "bond_order": 0.5, "charge": -0.83, "hydrogen_bonds_accepted": 0}, {"atoms": "Y6–O7", "group": "OH₂", "length_ang": 2.421, "bond_order": 0.28, "charge": -0.76, "hydrogen_bonds_accepted": 0, "angle_from_the_leaving_atom": 97}, {"atoms": "Y6–O8", "group": "OH", "length_ang": 2.128, "bond_order": 0.79, "charge": -0.91, "hydrogen_bonds_accepted": 0, "angle_from_the_leaving_atom": 105}, {"atoms": "Y6–F10", "group": "F", "length_ang": 2.908, "bond_order": 0.11, "charge": -0.68, "hydrogen_bonds_accepted": 3, "angle_from_the_leaving_atom": 78}, {"atoms": "Y6–O11", "group": "OH₂", "length_ang": 2.395, "bond_order": 0.33, "charge": -0.72, "hydrogen_bonds_accepted": 0, "angle_from_the_leaving_atom": 83}, {"atoms": "Y6–O12", "group": "OH₂", "length_ang": 2.412, "bond_order": 0.3, "charge": -0.73, "hydrogen_bonds_accepted": 0, "angle_from_the_leaving_atom": 83}, {"atoms": "Y6–O14", "group": "OH₂", "length_ang": 2.416, "bond_order": 0.3, "charge": -0.7, "hydrogen_bonds_accepted": 0, "angle_from_the_leaving_atom": 162}]}, {"point": "intermediate 1", "what": "an intermediate with the bond whole, and a new group other than water on the metal", "molecules": "Y₂H₁₆O₁₀F⁺ + H₂O", "free_energy_at_25_C_kJ_per_mol": {"ωB97M-V": -223.7, "PBE0-D3(BJ)": -192.4, "r²SCAN-D4": -207.9, "LC-ωPBE-D3(BJ)": -211.8, "ωB97M-V in C-PCM": -289.6}, "energy_without_thermal_terms_by_ωB97M-V_kJ_per_mol": -312.1, "centre": "Y6", "centre's_charge": 1.5, "centre's_neighbours": [{"atoms": "Y6–O5", "group": "OH(Y), which leaves", "length_ang": 2.271, "bond_order": 0.44, "charge": -0.84, "hydrogen_bonds_accepted": 0}, {"atoms": "Y6–O9", "group": "OH₂", "length_ang": 2.331, "bond_order": 0.38, "charge": -0.74, "hydrogen_bonds_accepted": 0, "angle_from_the_leaving_atom": 84}, {"atoms": "Y6–F10", "group": "F", "length_ang": 2.122, "bond_order": 0.61, "charge": -0.64, "hydrogen_bonds_accepted": 0, "angle_from_the_leaving_atom": 163}, {"atoms": "Y6–O11", "group": "OH₂", "length_ang": 2.435, "bond_order": 0.29, "charge": -0.7, "hydrogen_bonds_accepted": 0, "angle_from_the_leaving_atom": 83}, {"atoms": "Y6–O12", "group": "OH", "length_ang": 2.234, "bond_order": 0.51, "charge": -0.85, "hydrogen_bonds_accepted": 2, "angle_from_the_leaving_atom": 93}, {"atoms": "Y6–O14", "group": "OH₂", "length_ang": 2.42, "bond_order": 0.3, "charge": -0.72, "hydrogen_bonds_accepted": 0, "angle_from_the_leaving_atom": 80}]}, {"point": "saddle 2", "what": "Between the two ends of its descents, Y6–O5 breaks.", "unstable_mode_per_cm": "106i", "that_mode_mostly_changes": ["O5–Y6"], "free_energy_at_25_C_kJ_per_mol": {"ωB97M-V": -181.2, "PBE0-D3(BJ)": -149.8, "r²SCAN-D4": -169.8, "LC-ωPBE-D3(BJ)": -169.9, "ωB97M-V in C-PCM": -234.3}, "energy_without_thermal_terms_by_ωB97M-V_kJ_per_mol": -268.6, "centre": "Y6", "centre's_charge": 1.5, "centre's_neighbours": [{"atoms": "Y6–O5", "group": "OH(Y), which leaves", "length_ang": 3.235, "bond_order": 0.08, "charge": -0.86, "hydrogen_bonds_accepted": 1}, {"atoms": "Y6–O8", "group": "OH", "length_ang": 2.212, "bond_order": 0.54, "charge": -0.85, "hydrogen_bonds_accepted": 2, "angle_from_the_leaving_atom": 84}, {"atoms": "Y6–O9", "group": "OH₂", "length_ang": 2.329, "bond_order": 0.38, "charge": -0.73, "hydrogen_bonds_accepted": 0, "angle_from_the_leaving_atom": 71}, {"atoms": "Y6–F10", "group": "F", "length_ang": 2.103, "bond_order": 0.63, "charge": -0.63, "hydrogen_bonds_accepted": 0, "angle_from_the_leaving_atom": 158}, {"atoms": "Y6–O11", "group": "OH₂", "length_ang": 2.412, "bond_order": 0.31, "charge": -0.69, "hydrogen_bonds_accepted": 0, "angle_from_the_leaving_atom": 124}, {"atoms": "Y6–O12", "group": "OH₂", "length_ang": 2.392, "bond_order": 0.3, "charge": -0.77, "hydrogen_bonds_accepted": 0, "angle_from_the_leaving_atom": 50}, {"atoms": "Y6–O13", "group": "OH₂", "length_ang": 2.429, "bond_order": 0.29, "charge": -0.7, "hydrogen_bonds_accepted": 0, "angle_from_the_leaving_atom": 84}]}, {"point": "the products' complex", "molecules": "YH₁₀O₆⁺ + YH₈O₅F", "free_energy_at_25_C_kJ_per_mol": {"ωB97M-V": -199.5, "PBE0-D3(BJ)": -171.5, "r²SCAN-D4": -187.5, "LC-ωPBE-D3(BJ)": -189.6, "ωB97M-V in C-PCM": -256.6}, "energy_without_thermal_terms_by_ωB97M-V_kJ_per_mol": -281.1, "centre": "Y6", "centre's_charge": 1.47, "centre's_neighbours": [{"atoms": "Y6–O5", "group": "OH₂(Y), which leaves", "length_ang": 3.912, "bond_order": 0, "charge": -0.74, "hydrogen_bonds_accepted": 0}, {"atoms": "Y6–O7", "group": "OH₂", "length_ang": 2.377, "bond_order": 0.32, "charge": -0.75, "hydrogen_bonds_accepted": 0}, {"atoms": "Y6–O8", "group": "OH", "length_ang": 2.199, "bond_order": 0.59, "charge": -0.87, "hydrogen_bonds_accepted": 1}, {"atoms": "Y6–O9", "group": "OH₂", "length_ang": 2.462, "bond_order": 0.27, "charge": -0.71, "hydrogen_bonds_accepted": 0}, {"atoms": "Y6–F10", "group": "F", "length_ang": 2.116, "bond_order": 0.61, "charge": -0.65, "hydrogen_bonds_accepted": 0}, {"atoms": "Y6–O12", "group": "OH", "length_ang": 2.229, "bond_order": 0.51, "charge": -0.85, "hydrogen_bonds_accepted": 2}, {"atoms": "Y6–O13", "group": "OH₂", "length_ang": 2.439, "bond_order": 0.29, "charge": -0.7, "hydrogen_bonds_accepted": 0}]}], "barrier": {"at_25_C_kJ_per_mol": {"ωB97M-V": 42.5, "PBE0-D3(BJ)": 42.5, "r²SCAN-D4": 38.1, "LC-ωPBE-D3(BJ)": 42.0, "ωB97M-V in C-PCM": 55.3}, "range_over_the_methods_kJ_per_mol": 17.2, "that_range_as_percent_of_ωB97M-V's_barrier": 40, "by_ωB97M-V_it_runs": "from intermediate 1 to saddle 2", "its_parts_by_ωB97M-V_kJ_per_mol": {"energy_in_a_vacuum": 87.3, "the_continuum": -43.8, "zero_point_energy": -2.4, "thermal_enthalpy": -1.6, "minus_T_times_entropy": 2.9}, "the_same_rise_by_the_structures'_B3LYP-D4_kJ_per_mol": 46.9}, "rates": [{"celsius": 25, "barrier_by_ωB97M-V_kJ_per_mol": 42.5, "log10_of_the_rate_per_second_with_1_mol_per_L_of_etchant_with_its_parts_together": {"ωB97M-V": 5.3, "PBE0-D3(BJ)": 5.3, "r²SCAN-D4": 6.1, "LC-ωPBE-D3(BJ)": 5.4, "ωB97M-V in C-PCM": 3.1}}, {"celsius": 80, "barrier_by_ωB97M-V_kJ_per_mol": 42.8, "log10_of_the_rate_per_second_with_1_mol_per_L_of_etchant_with_its_parts_together": {"ωB97M-V": 6.5, "PBE0-D3(BJ)": 6.5, "r²SCAN-D4": 7.2, "LC-ωPBE-D3(BJ)": 6.6, "ωB97M-V in C-PCM": 4.6}}], "another_path": {"mechanism": "binding first: the metal takes a new group, beside its waters or in place of one, and the bond breaks afterwards", "points": ["the reactants' complex", "saddle 1", "intermediate 1", {"point": "saddle 3", "what": "Between the two ends of its descents, H24 moves from O12 to O11 and H29 moves from O11 to O5.", "unstable_mode_per_cm": "723i", "that_mode_mostly_changes": ["O11–H24", "O12–H24"], "free_energy_at_25_C_kJ_per_mol": {"ωB97M-V": -176.7, "PBE0-D3(BJ)": -153.9, "r²SCAN-D4": -172.6, "LC-ωPBE-D3(BJ)": -169.5, "ωB97M-V in C-PCM": -216.0}, "energy_without_thermal_terms_by_ωB97M-V_kJ_per_mol": -264.2, "centre": "Y6", "centre's_charge": 1.52, "centre's_neighbours": [{"atoms": "Y6–O5", "group": "OH₂(Y), which leaves", "length_ang": 2.509, "bond_order": 0.22, "charge": -0.69, "hydrogen_bonds_accepted": 0}, {"atoms": "Y6–O7", "group": "OH", "length_ang": 2.218, "bond_order": 0.54, "charge": -0.86, "hydrogen_bonds_accepted": 2, "angle_from_the_leaving_atom": 92}, {"atoms": "Y6–O8", "group": "OH₂", "length_ang": 2.341, "bond_order": 0.36, "charge": -0.73, "hydrogen_bonds_accepted": 0, "angle_from_the_leaving_atom": 76}, {"atoms": "Y6–F10", "group": "F", "length_ang": 2.096, "bond_order": 0.66, "charge": -0.62, "hydrogen_bonds_accepted": 0, "angle_from_the_leaving_atom": 169}, {"atoms": "Y6–O12", "group": "OH₂", "length_ang": 2.304, "bond_order": 0.42, "charge": -0.81, "hydrogen_bonds_accepted": 0, "angle_from_the_leaving_atom": 80}, {"atoms": "Y6–O13", "group": "OH₂", "length_ang": 2.442, "bond_order": 0.28, "charge": -0.7, "hydrogen_bonds_accepted": 0, "angle_from_the_leaving_atom": 79}], "other_changing_bonds": [{"atoms": "O5–H29", "length_ang": 1.043, "bond_order": 0.61}, {"atoms": "O11–H24", "length_ang": 1.261, "bond_order": 0.39}, {"atoms": "O11–H29", "length_ang": 1.497, "bond_order": 0.21}, {"atoms": "O12–H24", "length_ang": 1.169, "bond_order": 0.46}], "other_imaginary_modes_counted_as_real_per_cm": ["78i"]}, {"point": "intermediate 2", "what": "an intermediate with the bond whole, and a new group other than water on the metal", "molecules": "Y₂H₁₈O₁₁F⁺", "free_energy_at_25_C_kJ_per_mol": {"ωB97M-V": -189.2, "PBE0-D3(BJ)": -153.4, "r²SCAN-D4": -176.7, "LC-ωPBE-D3(BJ)": -175.4, "ωB97M-V in C-PCM": -237.2}, "energy_without_thermal_terms_by_ωB97M-V_kJ_per_mol": -274.4, "centre": "Y6", "centre's_charge": 1.42, "centre's_neighbours": [{"atoms": "Y6–O5", "group": "OH₂(Y), which leaves", "length_ang": 2.594, "bond_order": 0.19, "charge": -0.65, "hydrogen_bonds_accepted": 0}, {"atoms": "Y6–O7", "group": "OH₂", "length_ang": 2.416, "bond_order": 0.3, "charge": -0.75, "hydrogen_bonds_accepted": 0, "angle_from_the_leaving_atom": 68}, {"atoms": "Y6–O9", "group": "OH", "length_ang": 2.228, "bond_order": 0.54, "charge": -0.88, "hydrogen_bonds_accepted": 1, "angle_from_the_leaving_atom": 107}, {"atoms": "Y6–F10", "group": "F", "length_ang": 2.133, "bond_order": 0.58, "charge": -0.66, "hydrogen_bonds_accepted": 0, "angle_from_the_leaving_atom": 147}, {"atoms": "Y6–O12", "group": "OH", "length_ang": 2.252, "bond_order": 0.51, "charge": -0.89, "hydrogen_bonds_accepted": 1, "angle_from_the_leaving_atom": 68}, {"atoms": "Y6–O13", "group": "OH₂", "length_ang": 2.459, "bond_order": 0.27, "charge": -0.7, "hydrogen_bonds_accepted": 0, "angle_from_the_leaving_atom": 74}, {"atoms": "Y6–O14", "group": "OH₂", "length_ang": 2.473, "bond_order": 0.27, "charge": -0.7, "hydrogen_bonds_accepted": 0, "angle_from_the_leaving_atom": 128}]}, {"point": "saddle 4", "what": "Between the two ends of its descents, Y6–O5 breaks.", "unstable_mode_per_cm": "42i", "that_mode_mostly_changes": ["O5–Y6"], "free_energy_at_25_C_kJ_per_mol": {"ωB97M-V": -183.5, "PBE0-D3(BJ)": -149.0, "r²SCAN-D4": -171.0, "LC-ωPBE-D3(BJ)": -170.3, "ωB97M-V in C-PCM": -239.0}, "energy_without_thermal_terms_by_ωB97M-V_kJ_per_mol": -270.8, "centre": "Y6", "centre's_charge": 1.43, "centre's_neighbours": [{"atoms": "Y6–O5", "group": "OH₂(Y), which leaves", "length_ang": 2.765, "bond_order": 0.13, "charge": -0.68, "hydrogen_bonds_accepted": 0}, {"atoms": "Y6–O7", "group": "OH₂", "length_ang": 2.4, "bond_order": 0.31, "charge": -0.74, "hydrogen_bonds_accepted": 0, "angle_from_the_leaving_atom": 68}, {"atoms": "Y6–O9", "group": "OH", "length_ang": 2.218, "bond_order": 0.56, "charge": -0.88, "hydrogen_bonds_accepted": 1, "angle_from_the_leaving_atom": 103}, {"atoms": "Y6–F10", "group": "F", "length_ang": 2.121, "bond_order": 0.6, "charge": -0.65, "hydrogen_bonds_accepted": 0, "angle_from_the_leaving_atom": 145}, {"atoms": "Y6–O12", "group": "OH", "length_ang": 2.265, "bond_order": 0.48, "charge": -0.89, "hydrogen_bonds_accepted": 2, "angle_from_the_leaving_atom": 59}, {"atoms": "Y6–O13", "group": "OH₂", "length_ang": 2.451, "bond_order": 0.28, "charge": -0.7, "hydrogen_bonds_accepted": 0, "angle_from_the_leaving_atom": 74}, {"atoms": "Y6–O14", "group": "OH₂", "length_ang": 2.45, "bond_order": 0.29, "charge": -0.69, "hydrogen_bonds_accepted": 0, "angle_from_the_leaving_atom": 131}]}, "the products' complex"], "barrier_at_25_C_kJ_per_mol": {"ωB97M-V": 47.0, "PBE0-D3(BJ)": 43.4, "r²SCAN-D4": 36.9, "LC-ωPBE-D3(BJ)": 42.3, "ωB97M-V in C-PCM": 73.6}}, "net_reaction": {"about": "That bond's reaction with the neutral reagent, between separate molecules in the continuum with no explicit water, each at 1 mol/L but for water, which is pure. The form of [OH][Y]([OH])(<-[OH2])[O][Y]([OH])([OH])<-[OH2] that is used has OH(Y) and OH(Y)(Y) in place of the named form's O(Y)(Y) and OH₂(Y), since none was found that is clearly lower by ωB97M-V. Against eight measured equilibria, ωB97M-V's net reactions are 28 kJ/mol (109%) too favourable for the four in which HF replaces a borate's OH, and 6 (47%) off on average for the rest. Against the NBS tables (Wagman et al., J. Phys. Chem. Ref. Data 11, Suppl. 2, 1982), ωB97M-V in SMD hydrates a lone HF 14 kJ/mol (43%) too weakly, and a water 4 kJ/mol (16%) too strongly, which by itself makes the side with HF too high.", "smiles": "F + [OH][Y]([OH])(<-[OH2])[O][Y]([OH])([OH])<-[OH2] >> [OH][Y]([OH])(<-[OH2])[F] + [OH][Y]([OH])([OH])<-[OH2]", "free_energy_at_25_C_kJ_per_mol": {"ωB97M-V": -29.6, "PBE0-D3(BJ)": -22.9, "r²SCAN-D4": -26.9, "LC-ωPBE-D3(BJ)": -28.8, "CCSD(T)": -27.9, "ωB97M-V in C-PCM": -15.6}, "energy_without_thermal_terms_by_ωB97M-V_kJ_per_mol": -16.9}, "starts_in_the_search": 10383, "series": ["M(OH)₂(H₂O)–OM(OH)₂(H₂O), in which what changes is the element M", "Y(OH)₂(H₂O)–OY(OH)₂(H₂O) with each etchant"], "structures_ang": {"the separate cluster": ["O 2.462 2.330 1.285", "Y 1.406 0.470 1.296", "O 2.403 -1.088 2.382", "O -0.642 0.693 2.077", "O 0.980 -0.240 -0.800", "Y -1.080 -0.512 -1.600", "O -1.293 -2.399 -2.552", "O -2.215 -0.353 0.407", "O -1.577 1.175 -2.803", "H 3.329 2.577 1.630", "H 3.303 -1.110 2.731", "H -1.615 0.081 1.150", "H -0.979 1.528 2.429", "H -1.569 -2.657 -3.440", "H -2.640 -1.133 0.794", "H 1.728 -0.575 -1.316", "H -2.001 1.212 -3.670"], "the reactants' complex": ["O 2.663 1.797 0.827", "Y 0.821 0.495 1.708", "O 2.206 -0.158 3.212", "O -0.348 1.900 0.385", "O 1.094 -0.964 0.021", "Y -0.003 -0.921 -1.940", "O 0.695 1.347 -1.913", "O 1.333 -1.945 -3.193", "O -1.898 0.118 -0.844", "F -2.550 -1.869 0.762", "O -0.964 -0.854 2.438", "O -1.418 -0.504 -3.837", "O 0.136 2.122 3.377", "O -1.231 -2.807 -1.195", "H 3.561 1.450 0.948", "H 2.827 0.144 3.884", "H -0.610 2.807 0.591", "H 0.313 1.728 -1.045", "H 2.590 2.011 -0.118", "H 1.825 -2.451 -3.847", "H -1.490 0.857 -0.307", "H -2.271 -0.530 -0.193", "H -1.623 -1.279 1.794", "H -1.454 -0.633 3.244", "H 1.609 -1.761 0.208", "H 0.391 1.923 -2.631", "H -1.085 -0.529 -4.748", "H -2.134 0.151 -3.828", "H -0.692 2.618 3.282", "H 0.217 1.918 4.323", "H -1.767 -2.563 -0.375", "H -0.745 -3.619 -0.989"], "saddle 1": ["O 1.970 0.448 1.138", "Y -0.065 1.134 1.726", "O 0.349 2.638 3.168", "O -0.384 2.619 -0.070", "O -1.074 -0.358 0.313", "Y -0.002 -1.274 -1.429", "O 1.848 0.287 -1.494", "O -0.706 -3.281 -1.503", "O -2.413 1.482 2.327", "F -0.349 1.473 -2.319", "O 1.528 -1.977 0.275", "O -1.930 -0.472 -2.636", "O -0.146 -0.615 3.390", "O 0.932 -1.610 -3.632", "H 2.780 0.686 1.609", "H 0.229 3.325 3.831", "H -0.388 2.207 -0.995", "H 0.114 3.447 -0.128", "H 2.019 0.506 -0.529", "H -0.297 -4.154 -1.474", "H -2.634 1.838 3.202", "H -3.069 0.788 2.153", "H 1.791 -1.132 0.764", "H 1.162 -2.581 0.939", "H -2.031 -0.264 0.205", "H 1.313 1.027 -1.857", "H -2.060 -0.796 -3.541", "H -1.543 0.444 -2.712", "H -0.119 -1.529 3.064", "H 0.484 -0.583 4.128", "H 0.894 -2.484 -4.050", "H 1.798 -1.239 -3.863"], "intermediate 1": ["O -2.176 1.549 0.549", "Y -1.218 -0.538 1.366", "O -1.779 0.248 3.611", "O 0.513 1.032 1.906", "O -0.555 -0.816 -0.770", "Y 1.574 -0.461 -1.478", "O -0.403 2.629 -1.201", "O -3.096 -1.521 1.358", "O 2.138 -1.843 0.313", "F 3.335 -0.402 -2.661", "O 1.122 -2.443 -2.818", "O 1.775 1.432 -0.308", "O 0.263 -2.078 1.995", "O 0.359 0.831 -3.125", "H -1.584 2.008 -0.107", "H -1.070 0.456 4.239", "H -4.011 -1.705 1.595", "H 0.233 1.884 2.271", "H 0.475 2.318 -0.817", "H -2.444 -0.246 4.117", "H 2.972 -1.704 0.786", "H 1.067 1.244 1.077", "H -0.001 -3.001 2.106", "H 0.463 -3.081 -2.503", "H -0.342 3.593 -1.283", "H 1.845 -2.973 -3.190", "H 2.600 1.934 -0.256", "H -3.045 1.486 0.124", "H -1.243 -0.658 -1.431", "H 1.394 -1.981 1.035", "H -0.030 1.600 -2.640", "H 0.867 1.207 -3.861"], "saddle 2": ["O -0.613 -4.150 -1.364", "Y -0.296 -2.261 0.154", "O 1.872 -2.079 0.614", "O 0.650 -1.541 -2.011", "O -0.700 -0.566 1.548", "Y 0.451 1.897 -0.206", "O -2.066 -1.097 -1.021", "O -0.491 0.819 -1.892", "O 2.183 0.422 0.291", "F 1.870 3.056 -1.237", "O -0.760 3.941 -0.620", "O -1.624 1.675 0.965", "O 1.032 2.825 1.963", "O -0.981 -3.825 1.498", "H -0.689 -5.054 -1.021", "H 2.101 -0.604 0.447", "H 1.618 -1.501 -2.005", "H 0.332 -0.591 -2.103", "H -1.618 -0.272 -1.389", "H -0.715 1.262 -2.723", "H 2.173 -2.361 1.489", "H 3.056 0.583 -0.096", "H 0.485 3.530 2.344", "H -1.373 0.731 1.327", "H -0.145 -0.509 2.338", "H -1.547 4.183 -0.106", "H -1.781 2.245 1.732", "H -2.788 -0.782 -0.455", "H -0.298 4.771 -0.816", "H 1.952 3.089 2.126", "H -1.170 -3.620 2.424", "H -0.120 -4.218 -2.197"], "the products' complex": ["O -1.612 1.600 1.084", "Y -1.157 -0.339 2.026", "O -1.539 0.058 4.103", "O 1.016 0.475 2.434", "O -1.944 -0.988 -0.206", "Y 1.505 0.190 -1.627", "O -0.160 1.773 -1.019", "O 2.438 0.536 0.335", "O 0.164 0.093 -3.689", "F 3.163 -0.639 -2.648", "O -3.052 -1.800 2.341", "O 0.408 -1.688 -1.140", "O 2.244 2.219 -2.760", "O 0.245 -2.172 1.404", "H -1.536 2.401 1.621", "H -2.355 -0.083 4.600", "H 1.629 0.518 1.597", "H 1.061 1.346 2.854", "H -0.709 2.156 -1.718", "H 3.371 0.368 0.523", "H 0.469 0.586 -4.467", "H -0.096 -0.781 -4.021", "H 3.169 2.303 -3.042", "H -3.215 -2.223 3.199", "H -2.328 -0.245 -0.695", "H -3.272 -2.461 1.667", "H 0.417 -2.452 -1.733", "H -0.750 1.729 -0.173", "H -1.117 -1.258 -0.715", "H 2.005 3.080 -2.382", "H 0.426 -2.085 0.407", "H 1.110 -2.218 1.839"], "saddle 3": ["O -0.124 2.410 1.400", "Y 1.492 1.107 0.664", "O 2.626 0.541 2.344", "O 0.840 2.093 -1.456", "O -0.191 -0.617 1.055", "Y -1.862 -0.631 -0.817", "O -0.306 -0.076 -2.297", "O -2.159 1.466 0.180", "O 3.294 2.586 0.155", "F -3.533 -0.613 -2.082", "O 0.878 -2.777 0.364", "O -1.233 -2.847 -0.811", "O -3.255 -1.400 1.036", "O 1.936 -0.647 -0.921", "H -0.286 2.503 2.349", "H 3.345 0.498 2.982", "H -2.605 2.178 -0.303", "H 0.322 1.354 -1.916", "H -0.396 -0.238 -3.246", "H 0.240 2.851 -1.388", "H 3.439 2.949 -0.734", "H 4.170 2.496 0.561", "H -3.620 -2.299 0.999", "H -0.203 -2.936 -0.267", "H -0.611 -0.576 1.929", "H 1.078 -3.513 0.958", "H -1.161 -3.284 -1.672", "H -1.370 1.894 0.698", "H 0.271 -1.548 0.964", "H -3.982 -0.834 1.340", "H 1.777 -1.525 -0.488", "H 1.189 -0.565 -1.580"], "intermediate 2": ["O -2.223 0.143 1.518", "Y -0.362 -0.906 2.061", "O -0.474 -1.306 4.137", "O 0.707 1.154 2.365", "O -0.540 -1.141 -0.455", "Y 0.617 0.918 -1.526", "O -1.545 1.463 -0.593", "O 1.788 -1.493 1.301", "O 1.334 2.190 0.157", "F 2.091 1.642 -2.886", "O -1.129 -3.165 1.722", "O 2.078 -0.736 -1.081", "O -0.415 -0.327 -3.378", "O -0.419 2.748 -2.828", "H -1.741 2.404 -0.485", "H -0.841 -1.887 4.812", "H 2.536 -1.211 1.847", "H 0.237 1.817 2.892", "H -1.859 0.999 0.263", "H 1.990 -1.183 0.318", "H 0.983 1.622 1.468", "H 2.268 2.441 0.172", "H -0.270 -0.008 -4.283", "H -1.009 -3.823 2.425", "H -1.463 -1.259 -0.733", "H -0.960 -3.631 0.888", "H 2.996 -0.612 -1.356", "H -2.720 0.645 2.178", "H -0.058 -1.911 -0.802", "H -0.277 -1.287 -3.417", "H 0.046 2.944 -3.657", "H -1.364 2.754 -3.044"], "saddle 4": ["O -2.286 0.185 1.427", "Y -0.443 -0.846 2.059", "O -0.682 -1.138 4.153", "O 0.572 1.242 2.383", "O -0.569 -1.246 -0.363", "Y 0.660 0.924 -1.556", "O -1.491 1.494 -0.657", "O 1.816 -1.315 1.444", "O 1.431 2.086 0.170", "F 2.233 1.541 -2.837", "O -1.000 -3.185 1.893", "O 1.834 -0.960 -1.106", "O -0.411 -0.334 -3.366", "O -0.280 2.747 -2.897", "H -1.699 2.434 -0.551", "H -1.032 -1.790 4.772", "H 2.496 -0.795 1.896", "H 0.028 1.934 2.788", "H -1.845 1.021 0.180", "H 1.961 -1.180 0.441", "H 0.945 1.636 1.488", "H 2.375 2.285 0.224", "H -0.456 0.074 -4.245", "H -0.864 -3.786 2.642", "H -1.335 -1.644 -0.802", "H -0.782 -3.694 1.096", "H 2.565 -1.282 -1.650", "H -2.797 0.706 2.061", "H 0.257 -1.625 -0.761", "H -0.128 -1.249 -3.518", "H 0.162 2.947 -3.737", "H -1.232 2.814 -3.073"]}, "run_times": ["search by a learned potential (OrbMol-v2) plus a model of solvation (32 atoms): 976 s on 32 vCPUs (AMD EPYC).", "convergence of saddles, with the descents to their ends, by B3LYP-D4 in C-PCM water, in PySCF, 9 runs (32 atoms): 692 to 1,831 s each on 16 vCPUs (AMD EPYC).", "relaxation of the lowest candidates by B3LYP-D4 in C-PCM water, in PySCF, 8 runs (32 atoms): 223 to 1,183 s each on 16 vCPUs (AMD EPYC, Intel Xeon).", "search by a learned potential (OrbMol-v2) plus a model of solvation, 7 runs (15 to 32 atoms): 95 to 2,834 s each on 16 vCPUs (AMD EPYC, Intel Xeon).", "vibrations by B3LYP-D4 in C-PCM water, in PySCF, 11 runs (32 atoms): 970 to 1,687 s each on 32 vCPUs (AMD EPYC, Intel Xeon).", "def2-TZVPD single points in PySCF, in four functionals in SMD water, and in ωB97M-V also in C-PCM and a vacuum, 17 runs (32 atoms): 962 to 1,368 s each on 8 vCPUs (AMD EPYC, Intel Xeon).", "relaxation of the lowest candidates by B3LYP-D4 in C-PCM water, in PySCF, 2 runs (17 atoms): 325 to 473 s each on 8 vCPUs (AMD EPYC, Intel Xeon).", "vibrations by B3LYP-D4 in C-PCM water, in PySCF, 2 runs (17 atoms): 395 to 551 s each on 16 vCPUs (AMD EPYC).", "def2-TZVPD single points in PySCF, in four functionals in SMD water, and in ωB97M-V also in C-PCM and a vacuum, 6 runs (2 to 17 atoms): 11 to 575 s each on 4 vCPUs (AMD EPYC).", "relaxation of the lowest candidates by B3LYP-D4 in C-PCM water, in PySCF, 8 runs (2 to 15 atoms): 12 to 180 s each on 4 vCPUs (AMD EPYC, Intel Xeon).", "vibrations by B3LYP-D4 in C-PCM water, in PySCF, 4 runs (2 to 15 atoms): 7 to 311 s each on 4 vCPUs (AMD EPYC, Intel Xeon).", "search by a learned potential (OrbMol-v2) plus a model of solvation, 3 runs (2 to 10 atoms): 11 to 288 s each on 4 vCPUs (AMD EPYC)."]}